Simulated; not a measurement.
{"formula": "Na3Ca2AuO6", "space_group": "C2/m", "property": "spin–orbit splittings at the band edges", "method": {"name": "r²SCAN with spin–orbit coupling", "program": "dft", "known_error": "In our tests on 11 semiconductors with no atom heavier than tellurium, r²SCAN's split-off energies were typically 5% under the measured ones (in Carrier and Wei, arXiv:cond-mat/0403409), while its gaps are usually too narrow, and its spin splittings have had only one test against measurement (Sakano et al., arXiv:1205.3005)."}, "notes": ["The bands, and so the gap, were made self-consistent with spin–orbit coupling, with no atom moved.", "The crystal has an inversion, which with time reversal keeps every level twofold, so no band's spins are split.", "Coordinates of k are in the reciprocal axes of the conventional cell.", "The remaining notes are on the crystal's structure and ground state.", "In our tests on compounds of Rh, Ir, Pd, Pt or Au with oxygen or a halogen, the gap in r²SCAN was typically 30 to 50% narrower than HSE06's, which may itself be too wide."], "values": {"r²SCAN_gap_without_the_coupling_eV": 2.04, "r²SCAN_gap_with_the_coupling_eV": 2.07, "valence_top_at": "zone-boundary point k = (0.5, 0.5, −0.5)", "conduction_bottom_at": "near k = (0.17, 1, 0.37)", "valence_spin_splitting_meV": 0, "valence_spin_splitting_coefficient_α_eV_Å": 0, "conduction_spin_splitting_meV": 0, "conduction_spin_splitting_coefficient_α_eV_Å": 0}, "structure": {"cell": {"a": 5.703, "b": 9.881, "c": 5.781, "beta": 109.22}, "sites": [["Na", "2a", 0, 0, 0], ["Na", "4g", 0, 0.3431, 0], ["Ca", "4h", 0, 0.1673, 0.5], ["Au", "2d", 0, 0.5, 0.5], ["O", "4i", 0.2731, 0, 0.7104], ["O", "8j", 0.2195, 0.3525, 0.718]], "relaxed_in": "r²SCAN", "starting_structure": "a calculated one from the Alexandria database"}, "ground_state": {"method": "r²SCAN", "program": "dft", "energy_above_hull_meV_per_atom": 0, "magnetic_order": "none"}, "notes_on_the_results": {"notes": ["Without the coupling, neither edge is a threefold level that lies clear of the other bands, so no split-off energy is given."]}, "run_times": {"this_property": ["r²SCAN+SOC single point with band energies (12 atoms, 4×4×4 k-mesh, with a search for the band edges over many further k-points): 5 s on 16 vCPUs (AMD EPYC)."]}}